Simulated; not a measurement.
{"property": "binding energies and charge levels of a defect pair", "host": "bulk 2H-WSe₂", "formula": "WSe2", "space_group": "P6_3/mmc", "defect": "Cl on a site of Se next to Mo on a site of W", "symbol": "Cl_Se–Mo_W", "method": "The defects' values and the gaps are calculated by DFT, and not measured. The main ones are the hybrid HSE06's, with r²SCAN's beside them where those were obtained. The program is the DFT code (and for some runs version 0.2.0), a plane-wave PAW code, at 420 eV, with one mean-value k-point in each supercell. In every functional the cell is held at the measured lattice, and the host's sites and the distances between them are r²SCAN's. At each charge r²SCAN relaxed many starts in the small cell (sites, bonds made or broken, spins and random moves), and the best of those in the main cell. HSE06 then relaxed the best few at the charges that might be stable, with further starts where a carrier might settle on one atom. Charged cells have Kumagai and Oba's correction (Phys. Rev. B 89, 195205), by our own code, with the static permittivity. Band edges are the perfect crystal's in the same functional, a hybrid's from a coarse mesh plus r²SCAN's change to a fine one, and they aren't shifted to the measured gap. As a check of the size, r²SCAN's lowest structures were relaxed again in the large cell. There is no spin–orbit coupling, dispersion term or vibrational energy. Each run's spin is collinear and fixed. Open shells with no net spin were tried only on dangling bonds in a covalent crystal, or where some moments had turned over by themselves. Holes on separate anions were mostly tried only with parallel spins, so their net spin is undecided.", "known_error": "Against 60 measured levels of pairs, most of them in Si and none a deep one in an oxide, this method's HSE06 missed by 0.09 eV on average and by at most 0.42, so close levels or spins may be in the wrong order, and 14 of the 60 came out metastable or at or beyond a band's edge. Against 18 measured binding energies HSE06 missed by 0.21 eV on average and by at most 0.74, nearly always binding too strongly. Other functionals' values weren't checked against measurements. Levels in wide-gap oxides and nitrides are probably less sure, since they move with the share of exact exchange. The large cell moved about 95% of r²SCAN's levels and bindings by 0.09 eV or less, though it tends to move a layered host's further. Searching 61 defects again, with three times the random moves, found a lower state in HSE06 for 5 of them, by 0.2 to 0.5 eV, and at 7 of 183 stable charges.", "definitions": "The two parts are nearest neighbours of their kinds of site, and an interstitial lies beside its partner or on an atom beside it. A binding energy is the separate parts' energy less the pair's, so it's positive where they attract. At a fixed charge the parts share it in the cheapest way that their counted states allow, which may leave a hole (h⁺) or an electron (e⁻) to the crystal. At a given Fermi level each has its own stable charge, and electrons come and go at that level. A neutral defect is the lowest of its neutral state and its charged ones with their carriers given to the crystal, at the band's edge or self-trapped. Each charge has the lowest sites, shape and spin that were found for it, so a level may join states on unlike sites. Levels are thermodynamic. Stable charges, structures and unlabelled values are HSE06's. A level at or just beyond an edge is of a localised state, and may lie inside the real gap, above all where HSE06's is too narrow. Another functional's values are for the same charges, from its own valence band, and may lie outside its own gap. They're left out where no such state was obtained in it, or its lowest isn't counted. A state isn't counted if a carrier has over 30% of its weight spread on the far half of the atoms, so shallow, hydrogen-like levels are missing, and such a donor or acceptor shows as charged across the gap. Nor is one in which the host breaks down at an extreme charge, by joining its anions with more holes than the parts bring or by further atoms leaving their sites, though most that have a milder charge's shape do count, as do most pairs with v_O at +2. Such states weren't searched in full. A state's energy is its cell's less the perfect cell's, with its electrons exchanged at the valence band's top and no reservoir for its atoms. Its nearest atoms are in Å from its middle. An atom's moment is the spin in its share of the cell, which can be a neighbour's dangling bond's. A small v is a vacancy.", "notes_with_values_in_HSE06_unless_they_name_another_method": [], "band_gap_eV": {"HSE06": 1.45, "r2SCAN": 1.1}, "binding_energies": {"at_fixed_charge": [{"reaction": "Cl_Se(+1) + Mo_W(0) → Cl_Se–Mo_W(+1)", "binding_eV": {"HSE06": 0.05, "r2SCAN": 0.05, "r2SCAN_in_the_large_cell": 0.04}}, {"reaction": "Cl_Se(0) + Mo_W(0) → Cl_Se–Mo_W(0)", "binding_eV": {"HSE06": 0.32}}], "by_fermi_level_in_HSE06": [{"fermi_level": "the valence band's top", "reaction": "Cl_Se(+1) + Mo_W(0) → Cl_Se–Mo_W(+1)", "binding_eV": {"HSE06": 0.05}}, {"fermi_level": "mid-gap", "reaction": "Cl_Se(+1) + Mo_W(0) → Cl_Se–Mo_W(+1)", "binding_eV": {"HSE06": 0.05}}, {"fermi_level": "the conduction band's bottom", "reaction": "Cl_Se(0) + Mo_W(0) → Cl_Se–Mo_W(0)", "binding_eV": {"HSE06": 0.32}}], "between_neutral_defects_in_HSE06": {"binding_eV": {"HSE06": 0.32}, "with_their_carriers_in_the_crystal": []}, "further_apart_in_r2SCAN": {"charge": 1, "about": "Some pairings beyond nearest neighbours, on the nearest pair's kinds of site, each relaxed once at its spin, with no search. A negative energy means that it's bound more strongly.", "pairings": [{"sites_apart_Å": 4.14, "energy_above_the_nearest_pair_eV": {"r2SCAN": 0.04}}, {"sites_apart_Å": 4.81, "energy_above_the_nearest_pair_eV": {"r2SCAN": 0.04}}, {"sites_apart_Å": 5.28, "energy_above_the_nearest_pair_eV": {"r2SCAN": 0.04}}, {"sites_apart_Å": 5.28, "energy_above_the_nearest_pair_eV": {"r2SCAN": 0.05}}]}}, "stable_charges_in_HSE06": [1, 0], "charge_transition_levels": [{"transition": "(+1/0)", "above_valence_band_eV": {"HSE06": 0.98, "r2SCAN": 0.83, "r2SCAN_in_the_large_cell": 0.85}, "below_conduction_band_in_HSE06_eV": 0.47}], "parts_alone": {"Cl_Se": {"stable_charges_in_HSE06": [1, 0], "charge_transition_levels": [{"transition": "(+1/0)", "above_valence_band_eV": {"HSE06": 1.25}, "below_conduction_band_in_HSE06_eV": 0.2}], "levels_at_or_just_beyond_an_edge_in_HSE06": [{"transition": "(0/-1)", "above_valence_band_eV": {"HSE06": 1.5}, "below_conduction_band_in_HSE06_eV": -0.05}]}, "Mo_W": {"stable_charges_in_HSE06": [0], "charge_transition_levels": []}}, "states": [{"method": "HSE06", "charge": 1, "stable_for_fermi_levels_eV": [0.0, 0.98], "net_spin_μB": 0, "structure": "One Cl lies on a 3-fold site of Se, with 1 Mo at 2.45 Å and 2 W at 2.45 Å. One Mo lies on a 6-fold site of W, with 1 Cl at 2.45 Å and 5 Se at 2.51 to 2.52 Å. Those two atoms are 2.45 Å apart.", "energy_eV": {"HSE06": 9818.034}, "of_which_Kumagai_Oba_correction_eV": 0.081, "nearest_atoms": ["Cl -0.82 0.48 0.77", "Mo 0.82 -0.48 -0.77", "W -0.82 2.37 -0.78", "W -2.46 -0.47 -0.78", "Se 2.46 0.46 -2.42", "Se 0.83 -2.36 -2.42", "Se 0.83 -2.37 0.89", "Se 2.47 0.47 0.89", "Se -0.81 0.47 -2.43", "W -0.81 -3.30 -0.77", "W 2.46 2.35 -0.77", "Se -2.46 3.31 0.89", "Se -4.10 0.47 0.89", "Se 0.82 3.31 0.89", "Se -2.45 -2.36 0.89", "W 4.11 -0.47 -0.77", "W 2.46 -3.32 -0.77"]}, {"method": "HSE06", "charge": 0, "stable_for_fermi_levels_eV": [0.98, 1.45], "net_spin_μB": 1, "structure": "One Cl lies on a 3-fold site of Se, with 2 W at 2.46 Å, 1 Mo at 2.79 Å and 2 Se at 3.15 Å. One Mo lies on a 6-fold site of W, with 5 Se at 2.48 to 2.52 Å and 1 Cl at 2.79 Å. Those two atoms are 2.79 Å apart. Its largest moments, in μB, are 0.85 on Mo.", "energy_eV": {"HSE06": 9819.009}, "of_which_Kumagai_Oba_correction_eV": 0, "nearest_atoms": ["Cl 0.00 -1.07 -0.89", "Mo 0.00 1.07 0.89", "W -1.64 -1.85 0.78", "W 1.64 -1.85 0.78", "Se -1.68 1.96 2.49", "Se 1.68 1.96 2.49", "Se 0.00 -0.88 2.43", "Se 1.62 1.93 -0.84", "Se -1.62 1.93 -0.83", "Se -1.65 -3.76 -0.87", "Se 1.65 -3.76 -0.87", "W -1.65 3.83 0.81", "W 1.66 3.83 0.81", "Se -3.28 -0.89 -0.87", "Se 3.28 -0.90 -0.87", "W 3.28 0.99 0.79", "W -3.28 0.99 0.79"]}, {"method": "HSE06", "charge": -1, "stable_for_fermi_levels_eV": null, "net_spin_μB": 0, "structure": "One Mo lies on a 6-fold site of W, with 5 Se at 2.46 to 2.52 Å and 1 Cl at 3.08 Å. One Cl lies 0.38 Å from a 3-fold site of Se, with 2 W at 2.49 Å, 2 Se at 3.04 Å and 1 Mo at 3.08 Å. Those two atoms are 3.08 Å apart.", "energy_eV": {"HSE06": 9820.659}, "of_which_Kumagai_Oba_correction_eV": 0.18}, {"method": "HSE06", "charge": -2, "stable_for_fermi_levels_eV": null, "net_spin_μB": 1, "structure": "One Cl lies 0.39 Å from a 3-fold site of Se, with 2 W at 2.52 Å, 1 Mo at 2.99 Å and 2 Se at 3.13 Å. One Mo lies on a 6-fold site of W, with 5 Se at 2.49 to 2.54 Å, 1 Cl at 2.99 Å and 2 W at 3.08 to 3.09 Å. Those two atoms are 2.99 Å apart. Its largest moments, in μB, are 0.79 on Mo.", "energy_eV": {"HSE06": 9822.405}, "of_which_Kumagai_Oba_correction_eV": 0.572}, {"method": "HSE06", "charge": -3, "stable_for_fermi_levels_eV": null, "net_spin_μB": 0, "structure": "One Cl lies 0.51 Å from a 3-fold site of Se, with 2 W at 2.52 to 2.53 Å, 2 Se at 3.08 to 3.09 Å and 1 Mo at 3.18 Å. One Mo lies on a 6-fold site of W, with 5 Se at 2.47 to 2.54 Å, 2 W at 3.12 to 3.13 Å and 1 Cl at 3.18 Å. Those two atoms are 3.18 Å apart. Of the host's other atoms, these have drawn together: W–W from 3.28 to 2.74 Å.", "energy_eV": {"HSE06": 9824.491}, "of_which_Kumagai_Oba_correction_eV": 1.188}], "search": {"charges_tried": [-5, -4, -3, -2, -1, 0, 1, 2, 3], "r2SCAN_relaxations_in_the_small_cell": 397, "r2SCAN_relaxations_in_the_main_cell": 31, "HSE06_relaxations": 9}, "host_crystal": {"lattice": "measured (Schutte et al., Journal of Solid State Chemistry, 1987, doi:10.1016/0022-4596(87)90057-0), with the atoms relaxed in r²SCAN", "primitive_cell_Å": ["3.2820 0.0000 0.0000", "-1.6410 2.8423 0.0000", "0.0000 0.0000 12.9600"], "atoms_Å": ["W 0.0000 1.8949 3.2400", "W 1.6410 0.9474 9.7200", "Se 0.0000 1.8949 8.0526", "Se 1.6410 0.9474 4.9074", "Se 1.6410 0.9474 1.5726", "Se 0.0000 1.8949 11.3874"], "static_permittivity_in_r2SCAN_xx_yy_zz": [14.7, 14.7, 6.8], "supercells": {"small": {"atoms": 72, "nearest_image_Å": 11.4}, "main": {"atoms": 120, "nearest_image_Å": 13.1, "matrix": [[0, -4, 0], [1, 0, 1], [-5, -3, 0]], "k_point": [0.23, 0.27, 0.25]}, "large": {"atoms": 240, "nearest_image_Å": 18.3}}}, "run_times": ["search of many r²SCAN relaxations, four at a time, in the small cell, 12 runs (72 atoms): 942 to 6,284 s each on 16 vCPUs (AMD EPYC).", "r²SCAN relaxation, in the main cell, 38 runs: 87 to 524 s each on 8 vCPUs (AMD EPYC, Intel Xeon).", "HSE06 band edges, in the primitive cell (6 atoms): 15 s on 32 vCPUs (AMD EPYC).", "r²SCAN band edges, in the primitive cell, 2 runs (6 atoms): 6 to 10 s each on 32 vCPUs (AMD EPYC).", "HSE06 relaxation, in the main cell, 10 runs: 8 to 53 s each on one H100.", "r²SCAN relaxation, in the large cell, 3 runs: 6 to 13 s each on one H100."]}